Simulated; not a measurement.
{"formula": "H2O", "space_group": "Cmc2_1", "property": "relaxed structure and formation energy", "method": {"name": "r²SCAN+rVV10", "program": "dft", "known_error": "On molecular and organic crystals with hydrogen in our tests, none with a Hubbard U, it put 14 formation energies 0.1 eV per atom below their measured enthalpies, and made volumes 5% too small, on average. Its competing phases and elements may have used any of our builds. Put on one zero, their energies agreed within 0.13 meV per atom in nine of ten, but about one magnetic run in fifty ended in another state."}, "notes": ["A learned potential took the relaxation's first steps, and DFT finished it. No distortion of lower symmetry was looked for, except any that an order of spins or orbitals brings, so the crystal may be unstable against one.", "The hull is built from a list of measured and predicted phases of these elements, in the same method. Most of those were relaxed by a learned potential and then loosely by DFT, which in a few left the potential's cell as it was.", "The formation energy leaves out zero-point energy, which matters with so much hydrogen.", "The cohesive energy is relative to free atoms, and not to free molecules.", "A label such as H1 counts that element's sites, in the structure's order.", "The formation energy is relative to H₂ molecules and O₂ molecules.", "In a crystal of molecules, the gap in r²SCAN+rVV10 was typically 35 to 45% narrower than by G₀W₀ in our tests."], "values": {"formation_energy_eV_per_atom": -1.064, "energy_above_hull_meV_per_atom": 0, "cohesive_energy_eV_per_atom": 3.57, "band_gap_eV": 6.05, "gap_is_direct": false, "least_direct_gap_eV": 6.23, "density_g_per_cm3": 1.01, "volume_Å3_per_atom": 9.89, "magnetic_order": "none", "dimensions_of_bonding": 0, "is_polar": true, "nearest_neighbours_Å": {"H–O": 0.99}, "neighbours": {"H1": "1 O at 0.99 Å, facing 1 O at 1.69 Å (O–H···O 176°)", "H2": "1 O at 0.99 Å, facing 1 O at 1.69 Å (O–H···O 178°)", "H3": "1 O at 0.99 Å, facing 1 O at 1.69 Å (O–H···O 178°)", "O1": "2 H at 0.99 Å (107° apart)", "O2": "2 H at 0.99 Å (106° apart)"}, "lowest_mixture_of_other_formulas": [{"formula": "H3O2", "space_group": "C2/c", "share_of_atoms": 0.833, "formation_energy_eV_per_atom": -0.864, "structure_is_from": "the Materials Project"}, {"formula": "H2", "space_group": "I4/mmm", "share_of_atoms": 0.167, "formation_energy_eV_per_atom": -0.004, "structure_is_from": "the Materials Project"}], "energy_above_that_mixture_meV_per_atom": -343}, "measured": ["Measured at an unlisted temperature: a = 4.502 Å, b = 7.798 Å and c = 7.328 Å (Leadbetter et al., The Journal of Chemical Physics 82, 424, 1985; COD 1566645). That crystal had deuterium in place of hydrogen. The relaxed volume is 7.7% smaller. In the measured cell, the relaxed fractional coordinates put every atom within 0.09 Å of its measured place.", "Measured on H2O (ice, P63/mmc): cohesive energy 977.22 kJ/mol (270 K, enthalpy of atomisation from thermochemical data).", "Measured on H2O (hexagonal, P63/mmc): cohesive energy 3.3365 eV per atom (0 K).", "Measured: density 0.92 g/cm³ (ice XI (orthorhombic)).", "Measured on H2O (ice, P63/mmc): formation enthalpy -292.05 kJ/mol (298 K).", "Measured on H2O (ice, P63/mmc): formation enthalpy -292.72 kJ/mol (298 K).", "Measured on H2O (ice, P63/mmc): optical gap 7.4 eV (ultraviolet absorption edge).", "Measured: volume 10.72 Å³/atom (diffraction)."], "structure": {"cell": {"a": 4.372, "b": 7.642, "c": 7.105}, "sites": [["H", "4a", 0, 0.037, 0], ["H", "4a", 0, 0.1617, 0.179], ["H", "8b", 0.1812, 0.2354, 0.4629], ["O", "4a", 0, 0.1612, 0.0397], ["O", "4a", 0, 0.1706, 0.4169]], "relaxed_in": "r²SCAN+rVV10", "before_relaxation": {"source": "a measured one, of the deuterated compound, from the Crystallography Open Database", "space_group": "Cmc2_1", "cell": {"a": 4.502, "b": 7.798, "c": 7.328}, "sites": [["H", "4a", 0, 0.0363, 0], ["H", "4a", 0, 0.1636, 0.178], ["H", "8b", 0.1766, 0.2252, 0.4634], ["O", "4a", 0, 0.1648, 0.0448], ["O", "4a", 0, 0.1745, 0.4186]]}}, "notes_on_the_results": {"notes": ["Its volume ends 8% smaller than in the measured structure from which it began. The calculation leaves out thermal and zero-point expansion.", "The strongest bonds, judged by their lengths, form separate H₂O groups, and the shortest contact between those is H–O at 1.69 Å. Between atoms other than H it is O–O at 2.68 Å.", "Another structure of this formula, one from the Materials Project in space group R-3, lies 3 meV per atom below the crystal, which counts as a tie, and its volume is about 23% smaller.", "The relaxed crystal is itself among the listed phases, one from the Materials Project, and the Materials Project or the COD lists a sample in its space group.", "No moments survive from a start with parallel spins.", "The band gap is indirect, from a point near k = (0.24, 1, 0) to Γ. The least direct gap lies at Γ. Here k is in the reciprocal axes of the conventional cell."]}, "run_times": {"relaxation_and_ground_state": ["r²SCAN+rVV10 single point (12 atoms, 108 k-points, spin-polarised): 8 s on 4 vCPUs (AMD EPYC).", "r²SCAN+rVV10 relaxation (12 atoms, 108 k-points, 10 steps): 10 s on 4 vCPUs (AMD EPYC).", "r²SCAN+rVV10 relaxation (12 atoms, 400 k-points, 2 steps): 6 s on 16 vCPUs (AMD EPYC).", "r²SCAN+rVV10 single point with band energies (12 atoms, 108 k-points, bands at 107 k-points): 5 s on 16 vCPUs (AMD EPYC).", "r²SCAN+rVV10 single point with band energies (12 atoms, 108 k-points, bands at 11 k-points): 7 s on 4 vCPUs (AMD EPYC).", "Together these used 4.6 vCPU-minutes."]}}